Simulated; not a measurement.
{"property": "how strain changes a hop's barrier", "host": "wurtzite BeO", "formula": "BeO", "defect": "N on a site of O paired with a vacancy of O", "symbol": "N_O–v_O", "method": "Plane-wave PAW DFT, in a supercell of 224 sites with one k-point away from Γ, Gaussian smearing of 0.01 eV and no symmetry, at 0 K and without vibrations, dispersion or spin–orbit coupling. The starts are the lowest form and the highest saddle of the lowest path for long-range travel that a search with elastic bands had found in r²SCAN, without strain and with an older build. That path keeps the vacancy within 3.8 Å of the guest. r²SCAN relaxed the atoms to 0.005 eV/Å without strain, and to 0.01 at each strain of the series. The saddle, to twice those forces, came from a minimum-mode search that tested its curvature and order once but not its ends, and was mostly followed by relaxations across that mode and our own Newton steps along it. HSE06 and PBEsol each moved the atoms again, without strain. Each method has its own lattice and elastic constants, and its cutoff's middle is 570 eV in r²SCAN, 510 eV in HSE06 and 510 eV in PBEsol. Each relaxed cell was searched for lower electronic states. A strained one starts from the unstrained structure and magnetic order, so another form may come lower under strain. Dipoles come from the stress less the perfect supercell's, averaged over the defect's own symmetry. Charged formation energies have Kumagai and Oba's correction, with r²SCAN's static permittivity and its slope in the strain. Their dipoles take the band edge's own slope, in place of the program's estimated offset. A barrier is a plain difference of energies.", "known_error": "This kind missed its check against measurements. The main methods missed five measured migration volumes, all small, by 93% of their mean size on average. Only one was in a host with a gap, germanium, where r²SCAN has the right sign but over twice the size. No saddle's anisotropy was checked. A migration volume can depend on the supercell's size, mostly in oxides and Ge. In r²SCAN a larger supercell changed 13 of 77 migration volumes by over 10% and 0.5 Å³, with a median of 19% among those. Ten of them were among the 32 in oxides, and two among the five in Ge.", "definitions": "Strain and stress are positive in tension. The conventional cell's a lies along x and its b in the plane of x and y, and tensors are listed as xx, yy, zz, yz, xz and xy. The elastic dipole is minus the formation energy's slope in the strain, with the atoms' chemical potentials fixed. The relaxation volume is that energy's slope in the pressure, where 1 Å³ is 6.24 meV/GPa. It's the crystal's change of volume at a fixed number of sites. An atom's listed neighbours are only its nearest, and may leave out bonds that are over about a tenth longer. So these volumes and the series leave out the new site that a vacancy's atom may take elsewhere, which its formation volume and enthalpy would include. A charged defect's values depend on where its electrons go, and have the Fermi level tied to the valence band's top unless they name the conduction band. Where a strain splits either edge, dipoles and slopes take its mean. The barrier is the saddle's energy over the lowest form's, which needn't lie beside it, and leaves out the defect's formation. The migration dipole is the saddle's less the mean over the lowest form's orientations, and a positive migration volume means that pressure raises the barrier. Under biaxial strain the crystal is a film on the named plane with a free face, and under uniaxial stress a bar along the named direction with free sides, both by linear elasticity. Slopes are for the printed orientation under each equivalent plane or direction. The series takes at each sign the one that lowers the energy most, as if the defect could turn, and does so for the form and the saddle separately, so it gives the easiest copy of this hop, which needn't be enough for long-range travel. The barrier's slopes hold only while a strain splits the lowest form's orientations by less than kT.", "notes": ["Another saddle on the path lay within 0.15 eV of this one, and could become the highest under strain.", "Another form lay within 0.15 eV of the lowest, and could fall below it under strain.", "Another path's top lay within 0.15 eV of this saddle, and could come lower under strain.", "This charge needn't be the stable one at a given Fermi level.", "Without strain, one such path runs only within one plane, or any equivalent one, and the search found none as low that spreads further.", "In r²SCAN the search for lower electronic states lowered the saddle by 0.34 eV, and the values are for that lower state."], "host_crystal": {"space_group": "P6_3mc", "a_b_c_Å": {"r²SCAN": [2.691, 2.691, 4.371], "HSE06": [2.684, 2.684, 4.357], "PBEsol": [2.692, 2.692, 4.371]}, "volume_per_atom_Å3": {"r²SCAN": 6.85, "HSE06": 6.8, "PBEsol": 6.86}, "bulk_modulus_GPa": {"r²SCAN": 225, "HSE06": 228, "PBEsol": 217}, "elastic_constants_in_r²SCAN_GPa": {"C11": 462, "C12": 125, "C13": 87, "C33": 501, "C44": 149, "C66": 168}, "band_gap_eV": {"r²SCAN": 8.56, "HSE06": 9.65, "PBEsol": 7.52}, "gap_under_pressure_meV_per_GPa": {"r²SCAN": 49.3, "HSE06": 50.0, "PBEsol": 48.1}}, "lowest_form": {"charge": -1, "net_spin_μB": 0, "structure_in_r²SCAN": {"point_group_within_0.1_Å": "m", "in_words": "One N has 4 Be at 1.59 to 1.62 Å, and lies on a site of O, which in the perfect crystal has 4 neighbours at a mean 1.65 Å. A site of O, which in the perfect crystal has 4 neighbours at a mean 1.65 Å, is empty, with 4 Be at 1.57 to 1.66 Å from its middle.", "nearest_atoms_Å": ["N -0.67 0.39 -1.07", "Be 0.67 -1.87 1.59", "Be 1.96 0.35 1.59", "Be -0.64 0.37 1.53", "Be 0.64 -0.37 -0.58", "Be -1.99 -0.37 -0.58", "Be -0.67 1.90 -0.58", "Be -0.67 0.39 -2.69"]}, "elastic_dipole_eV": {"r²SCAN": [4.2, 3.9, -3.2, 0.3, -0.4, -0.3], "HSE06": [4.0, 3.7, -3.1, 0.3, -0.4, -0.3], "PBEsol": [3.8, 3.5, -4.2, 0.2, -0.4, -0.3]}, "relaxation_volume_Å3": {"r²SCAN": 1.1, "HSE06": 1.1, "PBEsol": 0.7}, "relaxation_volume_with_the_Fermi_level_at_the_conduction_band_Å3": {"r²SCAN": -6.8, "HSE06": -6.9, "PBEsol": -7.0}}, "saddle": {"charge": -1, "net_spin_μB": 0, "structure_in_r²SCAN": {"point_group_within_0.1_Å": "m", "in_words": "One N has 4 Be at 1.55 to 1.61 Å, and lies on a site of O, which in the perfect crystal has 4 neighbours at a mean 1.65 Å. One O lies between the sites, with 1 Be at 1.52 Å and 2 Be at 1.78 Å. A site of O, which in the perfect crystal has 4 neighbours at a mean 1.65 Å, is empty, with 4 Be at 1.61 to 1.77 Å from its middle. A site of O, which in the perfect crystal has 4 neighbours at a mean 1.65 Å, is empty, with 4 Be at 1.61 to 1.76 Å from its middle. The largest moments, in μB, are -0.24 on Be, 0.24 on Be, -0.10 on Be and 0.10 on Be.", "nearest_atoms_Å": ["O 0.75 -0.43 -0.08", "N -1.61 0.93 0.03", "Be -0.39 0.22 0.67", "Be -1.60 0.92 -1.58", "Be -2.92 0.16 0.56", "Be 1.06 0.82 -1.57", "Be -1.60 2.44 0.56", "Be -0.18 -1.32 -1.58", "Be 2.37 0.01 0.51", "Be 1.18 -2.06 0.51", "Be 1.11 2.55 0.56", "Be -1.66 -2.23 0.56"]}, "Bader_charges_and_volumes_in_r²SCAN": "N -2.52 e and 15.1 Å³; O -2.07 e and 14.5 Å³", "elastic_dipole_eV": {"r²SCAN": [14.1, 9.2, 0.6, 0.8, -1.4, -4.3], "HSE06": [14.1, 9.1, 1.0, 0.8, -1.4, -4.3], "PBEsol": [13.0, 8.2, 0.1, 0.8, -1.4, -4.2]}, "relaxation_volume_Å3": {"r²SCAN": 5.7, "HSE06": 5.7, "PBEsol": 5.3}, "relaxation_volume_with_the_Fermi_level_at_the_conduction_band_Å3": {"r²SCAN": -2.2, "HSE06": -2.3, "PBEsol": -2.4}}, "hop": {"largest_moves_between_its_ends": "O by (1.4, 2.4, 0.0) Å", "barrier_eV": {"r²SCAN": 4.93, "HSE06": 5.08, "PBEsol": 4.74}, "migration_dipole_eV": {"r²SCAN": [10.1, 5.2, 3.9, 0.8, -1.4, -4.3], "HSE06": [10.2, 5.2, 4.1, 0.8, -1.4, -4.3], "PBEsol": [9.4, 4.6, 4.4, 0.8, -1.4, -4.2]}, "migration_volume_Å3": {"r²SCAN": 4.6, "HSE06": 4.6, "PBEsol": 4.5}, "slopes_of_the_barrier": {"meV_per_%_of_biaxial_strain": {"(0 0 1)": {"r²SCAN": -140, "HSE06": -140, "PBEsol": -124}}, "meV_per_%_of_strain_under_uniaxial_stress": {"[1 0 0], [0 1 0]": {"r²SCAN": -83, "HSE06": -84, "PBEsol": -76}, "[1 1 0]": {"r²SCAN": 9, "HSE06": 10, "PBEsol": 14}}}, "classical_rates_with_an_assumed_prefactor_of_1e13_per_s": {"at_400_°C": {"log10_of_hops_per_s": {"r²SCAN": -23.9, "HSE06": -25.0, "PBEsol": -22.5}, "factor_at_1_GPa_of_pressure": {"r²SCAN": 0.61, "HSE06": 0.61, "PBEsol": 0.61}, "range_of_the_methods_in_decades": 2.5}}}, "agreement_of_the_methods": "Each of the defect's volumes and slopes has 3 methods. Of the 8 that aren't close to zero, they agree on every sign, and their range is a median 9% of the largest size.", "series_in_r²SCAN": {"hydrostatic_pressure": {"volume_change_%": [-1.5, 0.0, 1.5], "pressure_GPa": [3.47, 0.0, -3.27], "lowest_form": {"mean_distance_from_N_to_its_4_nearest_Be_Å": [1.594, 1.599, 1.605], "mean_distance_from_an_empty_site_of_O_to_its_neighbours_Å": [1.579, 1.595, 1.612]}, "saddle": {"mean_distance_from_N_to_its_4_nearest_Be_Å": [1.586, 1.592, 1.599], "mean_distance_from_an_empty_site_of_O_to_its_neighbours_less_any_that_has_left_its_site_Å": [1.668, 1.681, 1.696]}, "barrier_eV": [5.03, 4.934, 4.838]}, "biaxial_strain_on_(0 0 1)": {"strain_%": [-2.0, -1.0, 0.0, 1.0, 2.0], "stress_GPa": [-12.19, -5.82, 0.0, 5.32, 10.16], "volume_change_per_unit_strain": 1.65, "lowest_form": {"mean_distance_from_N_to_its_4_nearest_Be_Å": [1.584, 1.591, 1.599, 1.607, 1.615], "mean_distance_from_an_empty_site_of_O_to_its_neighbours_Å": [1.566, 1.58, 1.595, 1.611, 1.626]}, "saddle": {"mean_distance_from_N_to_its_4_nearest_Be_Å": [1.579, 1.586, 1.592, 1.599, 1.606], "mean_distance_from_an_empty_site_of_O_to_its_neighbours_less_any_that_has_left_its_site_Å": [1.654, 1.668, 1.681, 1.696, 1.71]}, "barrier_eV": [5.214, 5.074, 4.934, 4.795, 4.66]}, "uniaxial_stress_along_[1 0 0]_unless_another_is_named": {"strain_%": [-1.0, 0.0, 1.0], "stress_GPa": [-4.33, 0.0, 4.08], "volume_change_per_unit_strain": 0.62, "lowest_form": {"direction": ["[1 1 0]", null, "[1 0 0]"], "mean_distance_from_N_to_its_4_nearest_Be_Å": [1.597, 1.599, 1.602], "mean_distance_from_an_empty_site_of_O_to_its_neighbours_Å": [1.589, 1.595, 1.601]}, "saddle": {"direction": ["[1 1 0]", null, "[1 0 0]"], "mean_distance_from_N_to_its_4_nearest_Be_Å": [1.59, 1.592, 1.595], "mean_distance_from_an_empty_site_of_O_to_its_neighbours_less_any_that_has_left_its_site_Å": [1.676, 1.681, 1.687]}, "barrier_eV": [4.929, 4.934, 4.847]}}, "run_times": ["r²SCAN relaxation and search for lower states of the perfect supercell, in the DFT code (224 atoms): 176 s on 8 vCPUs (AMD EPYC).", "r²SCAN relaxation and search for lower states, in the DFT code (223 atoms): 176 s on 8 vCPUs (AMD EPYC 9755).", "r²SCAN relaxations and searches for lower states under strain of the perfect supercell, in the DFT code, 4 runs (224 atoms): 253 to 613 s each on 8 vCPUs (AMD EPYC).", "r²SCAN relaxations and searches for lower states under strain, in the DFT code (223 atoms): 898 s on 8 vCPUs (AMD EPYC 9755).", "r²SCAN saddle search and search for lower states, in the DFT code (223 atoms): 1,138 s on 8 vCPUs (AMD EPYC 9755).", "r²SCAN saddle searches and searches for lower states under strain, in the DFT code (223 atoms): 2,483 s on 8 vCPUs (AMD EPYC 9755).", "HSE06 relaxation and search for lower states of the perfect supercell, in the DFT code (224 atoms): 24 s on one H200.", "HSE06 relaxation and search for lower states, in the DFT code (223 atoms): 22 s on one H100.", "HSE06 saddle search and search for lower states, in the DFT code (223 atoms): 26 s on one H100.", "PBEsol relaxation and search for lower states of the perfect supercell, in the DFT code (224 atoms): 72 s on 8 vCPUs (AMD EPYC).", "PBEsol relaxation and search for lower states, in the DFT code (223 atoms): 85 s on 8 vCPUs (AMD EPYC 9755).", "PBEsol saddle search and search for lower states, in the DFT code (223 atoms): 189 s on 8 vCPUs (AMD EPYC 9755)."]}